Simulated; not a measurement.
{"formula": "CsRb2AgS2", "space_group": "Pnnm", "property": "effective masses", "method": {"name": "r²SCAN+rVV10 without spin–orbit coupling or phonons, as the bare bands' conductivity masses, averaged over each edge's carriers at 300 K", "program": "The DFT code and BoltzTraP2 26.3.1", "known_error": "We have no test on bands as narrow as its holes', whose masses depend strongly on the functional, and whose real carriers often hop as small polarons, while in our tests the electrons' masses of 12 semiconductors were 8% off HSE06's."}, "notes": ["A carrier's mass is the harmonic mean over directions.", "The distance to the next band is the least at one k-point, among the states within 0.1 eV of the edge.", "Spin–orbit coupling splits a degenerate valence top, and can make the holes' density-of-states mass lighter.", "Coordinates of k are in the reciprocal axes of the conventional cell.", "The remaining notes are on the crystal's structure and ground state.", "r²SCAN+rVV10 puts Cu's and Ag's filled d levels too high, so such a compound's gap is typically 0.6 to 1.1 eV too narrow, and can close."], "structure": {"cell": {"a": 8.245, "b": 8.242, "c": 5.927}, "sites": [["Cs", "2a", 0, 0, 0], ["Rb", "4g", 0.3844, 0.2396, 0], ["Ag", "2c", 0, 0.5, 0], ["S", "4g", 0.2541, 0.6257, 0]], "relaxed_in": "r²SCAN+rVV10", "starting_structure": "a calculated one from the Alexandria database"}, "values": {"electron_mass_mₑ": 0.5, "electron_masses_by_direction_mₑ": {"along a": 0.36, "along b": 0.54, "along c": 0.71}, "electron_density_of_states_mass_mₑ": 0.5, "effective_density_of_conduction_states_at_300_K_per_cm3": 8.9e+18, "conduction_bottom_at": "Γ", "distance_to_the_next_conduction_band_eV": 0.86, "hole_mass_mₑ": 4.2, "hole_masses_by_direction_mₑ": {"along b": 2.9, "along a": 3.6, "along c": 9.7}, "hole_density_of_states_mass_mₑ": 13, "effective_density_of_valence_states_at_300_K_per_cm3": 1.1e+21, "valence_top_at": "near k = (0.5, 0.5, 0.25)", "distance_to_the_next_valence_band_eV": 0.0}, "ground_state": {"method": "r²SCAN+rVV10", "program": "dft", "energy_above_hull_meV_per_atom": 0, "magnetic_order": "none"}, "notes_on_the_results": {"notes": ["Two bands meet at the valence top, to within 5 meV."]}, "run_times": {"this_property": ["r²SCAN+rVV10 single point with band energies, 6 runs (12 atoms, 24 k-points): from 8 s (bands at 35 k-points) to 39 s (bands at 320 k-points) on 16 vCPUs (Intel Xeon), summing to 2.3 min.", "r²SCAN+rVV10 single point with band energies (12 atoms, 24 k-points, bands at 1 k-point): 12 s on 4 vCPUs (Intel Xeon).", "BoltzTraP2, band interpolation and Boltzmann transport (12 atoms, 6 bands, 578 irreducible k-points): 9 s on 4 vCPUs (AMD EPYC).", "Together these used 38 vCPU-minutes."]}}